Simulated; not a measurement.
{"formula": "Ca2Pt5Be4", "space_group": "Fmmm", "property": "electric field gradients and quadrupole couplings", "method": {"name": "r²SCAN", "program": "dft", "known_error": "These runs use's own PAW data, which differ from the ground state's."}, "notes": ["The gradients are for atoms at rest. Vzz is the tensor's principal value of largest size. A coupling is the size of eQVzz/h, for the isotope's tabulated quadrupole moment Q (Stone, IAEA, INDC(NDS)-0833, 2021). A site's number counts its element's sites in the structure's order.", "Spin–orbit coupling is left out, which can move the gradients at and beside Pt. In our tests it moved some heavy elements' by next to nothing, and Bi's in Bi₂Se₃ by over half."], "caution": "Some of these results are doubtful; see the notes after them.", "values": {"sites": {"Ca": {"Vzz_1e21_V_per_m2": 2.3, "asymmetry": 0.79, "isotope": "43Ca", "quadrupole_coupling_size_MHz": 2.27, "highest_NQR_line_MHz": 0.454}, "Pt1": {"Vzz_1e21_V_per_m2": -21.7, "asymmetry": 0.05, "Vzz_axis": "along b"}, "Pt2": {"Vzz_1e21_V_per_m2": -30.1, "asymmetry": 0.38, "Vzz_axis": "at 47° to its shortest bond (to Be)"}, "Pt3": {"Vzz_1e21_V_per_m2": -41.7, "asymmetry": 0.29, "Vzz_axis": "along a"}, "Be": {"Vzz_1e21_V_per_m2": -0.44, "asymmetry": 0.74, "isotope": "9Be", "quadrupole_coupling_size_MHz": 0.565, "highest_NQR_line_MHz": 0.307}}}, "structure": {"cell": {"a": 5.545, "b": 9.56, "c": 12.985}, "sites": [["Ca", "8i", 0, 0, 0.3675], ["Pt", "4a", 0, 0, 0], ["Pt", "8e", 0.25, 0.25, 0], ["Pt", "8f", 0.25, 0.25, 0.25], ["Be", "16m", 0, 0.1595, 0.13]], "relaxed_in": "r²SCAN", "starting_structure": "a calculated one from the Alexandria database"}, "ground_state": {"method": "r²SCAN", "program": "dft", "energy_above_hull_meV_per_atom": 17, "magnetic_order": "none"}, "notes_on_the_results": {"notes": ["By Löwdin's projections in the DFT code, Pt1's d orbitals hold 8.92 electrons, and dxy + dx²−y² − (dxz + dyz)/2 − dz² is +0.15, with z along the axis of Vzz; Pt2's d orbitals hold 8.96 electrons, and dxy + dx²−y² − (dxz + dyz)/2 − dz² is +0.14, with z along the axis of Vzz; Pt3's d orbitals hold 8.97 electrons, and dxy + dx²−y² − (dxz + dyz)/2 − dz² is +0.14, with z along the axis of Vzz. These counts move charge from anions to cations, so they compare only between sites with like neighbours, and to about 0.03 electron. A positive imbalance makes Vzz more positive, but uneven p orbitals, which aren't counted, often outweigh it.", "The gradient at Pt1, Pt2 and Pt3 is what is left of large parts that cancel.", "At Ca and Be, a coarser mesh of k-points may change the gradient by up to a quarter, or by 0.04 × 10²¹ V/m² where it is small.", "We haven't compared a gradient at Pt1, Pt2 and Pt3 with measurement, so the known error doesn't cover it."]}, "run_times": {"this_property": ["r²SCAN single point with electric field gradients (11 atoms, 1,152 k-points): 75 s on 4 vCPUs (Intel Xeon).", "r²SCAN single point with electric field gradients on a coarser k-mesh as a check (11 atoms, 504 k-points): 59 s on 4 vCPUs (Intel Xeon).", "r²SCAN single point (11 atoms, 504 k-points): 33 s on 4 vCPUs (Intel Xeon).", "Together these used 11 vCPU-minutes."]}}